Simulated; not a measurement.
{"formula": "Cs4NpPu3Se8", "space_group": "R-3m", "property": "band gap", "method": {"name": "HSE06, without phonons or spin–orbit coupling", "program": "dft", "known_error": "We have no test on such magnets, and in our tests on four magnetic dioxides of actinides HSE06 missed the measured gap by 0.3 eV on average."}, "notes": ["HSE06 with spin–orbit coupling isn't set up here for magnets.", "Spin–orbit coupling, which is left out, splits a partly filled f shell, and may change this gap markedly.", "The remaining notes are on the crystal's structure and ground state.", "A partly filled 5f shell has several states in r²SCAN, and a calculation can end in one that is up to 0.1 eV per atom above the lowest, with another gap and another ranking of the magnetic orders.", "The ground state's moments on neptunium and plutonium are the spins alone, without the orbital moments that spin–orbit coupling brings. The real moments on neptunium and plutonium, and their order, may be quite different, or they may vanish.", "r²SCAN puts the filled 5f levels of neptunium and plutonium too high and the empty ones too low, so the real gap may be much wider than r²SCAN's.", "r²SCAN+rVV10 can choose the wrong magnetic order, or give one to a crystal that really has none."], "caution": "Some of these results are doubtful; see the notes after them.", "values": {"band_gap_eV": 1.83, "gap_type": null, "least_direct_gap_eV": null, "band_gap_with_spin_orbit_eV": null}, "structure": {"cell": {"a": 8.671, "c": 24.871}, "sites": [["Cs", "3a", 0, 0, 0], ["Cs", "9e", 0.5, 0, 0], ["Np", "3b", 0, 0, 0.5], ["Pu", "9d", 0.5, 0, 0.5], ["Se", "6c", 0, 0, 0.2291], ["Se", "18h", 0.1662, 0.8338, 0.563]], "relaxed_in": "r²SCAN+rVV10", "starting_structure": "a calculated one from the Alexandria database"}, "ground_state": {"method": "r²SCAN+rVV10", "program": "dft", "energy_above_hull_meV_per_atom": 11, "band_gap_eV": 0.66, "magnetic_order": "antiferromagnetic", "kind_of_order_is_decided_in_this_method": false}, "notes_on_the_results": {"notes": ["Whether the gap is direct is left open, since the calculated cell, of 32 atoms, is nearly 8 copies of a smaller one, whose bands it folds together.", "HSE06's state is the lower of two that were found with the d or f orbitals filled differently, by 26 meV per atom."]}, "run_times": {"this_property": ["HSE06 single point with band energies, 2 runs (32 atoms, 4 k-points, bands at 3 k-points, spin-polarised): 18 to 25 min each on 32 vCPUs (Intel Xeon).", "PBEsol+U single point, 2 runs (32 atoms, 4 k-points, spin-polarised): 34 s to 3.5 min each on 4 vCPUs (Intel Xeon).", "PBEsol+U single point (32 atoms, 4 k-points, spin-polarised): 1.9 min on 16 vCPUs (Intel Xeon).", "PBEsol+U search for the lowest filling of the orbitals (32 atoms, 4 k-points, spin-polarised, light settings): 3.4 min on 16 vCPUs (Intel Xeon).", "Together these used 25 vCPU-hours."]}}